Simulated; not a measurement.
{"formula": "MgCoP2O7", "space_group": "C2", "property": "quasiparticle band gap", "method": {"name": "G₀W₀ from r²SCAN, without phonons or spin–orbit coupling, but for the values that name the coupling", "program": "VASP 6.6.1", "known_error": "In our tests on 16 magnetic insulators of 3d metals, G₀W₀ from r²SCAN missed the measured gap, mostly an optical one, by 0.35 eV on average and by 1.1 at worst, and was usually too narrow."}, "notes": ["The d orbitals of Co are filled as in the ground state, but neither r²SCAN nor G₀W₀ has a U.", "Whether the gap is direct is judged in the zone of the magnetic cell, which is twice as large as the crystal's primitive cell and folds its bands.", "Excitations within a partly filled d shell can absorb light far below this gap.", "VASP gives the quasiparticle levels, in the ground state's magnetic order, and our own scripts extrapolate them in k-points and basis and interpolate them between k-points.", "The remaining notes are on the crystal's structure and ground state.", "r²SCAN+U can choose the wrong magnetic order, or give one to a crystal that really has none."], "caution": "Some of these results are doubtful; see the notes after them.", "values": {"band_gap_eV": 5.14, "gap_type": "indirect, but nearly direct", "least_direct_gap_eV": 5.16, "numerical_error_eV": 0.19, "band_gap_with_spin_orbit_eV": 5.14, "band_gap_in_r²SCAN_eV": 1.95, "quasiparticle_weight_at_valence_top": 0.73, "quasiparticle_weight_at_conduction_bottom": 0.71}, "structure": {"cell": {"a": 6.492, "b": 8.298, "c": 4.509, "beta": 103.4}, "sites": [["Mg", "2a", 0, 0, 0], ["Co", "2a", 0, 0.6224, 0], ["P", "4c", 0.2183, 0.3165, 0.4072], ["O", "2b", 0, 0.3363, 0.5], ["O", "4c", 0.1212, 0.8126, 0.2872], ["O", "4c", 0.2154, 0.1629, 0.2242], ["O", "4c", 0.2364, 0.4671, 0.2195]], "relaxed_in": "r²SCAN+U (U = 2.3 eV on Co)", "starting_structure": "a calculated one from the Materials Project"}, "ground_state": {"method": "r²SCAN+U", "program": "our DFT code", "energy_above_hull_meV_per_atom": 5, "band_gap_eV": 3.88, "magnetic_order": "antiferromagnetic"}, "notes_on_the_results": {"notes": ["Other k-points, in another valley or along a flat band, lie so near an edge in energy that whether the gap is direct is too close to tell.", "By their charge within the atoms' spheres, at the nearest k-points that were calculated, the states at the top are 81% Co d, and those at the bottom 85% Co d. In these runs r²SCAN's own gap is 1.95 eV. The electrons' permittivity ε∞, in the RPA on r²SCAN's orbitals, is 2.8 on the finest mesh. The quasiparticles' weights Z are 0.73 at the top and 0.71 at the bottom.", "Convergence: meshes of 3 and 8 k-points, with the screening and the empty bands cut off at 100 eV, put the two edge states 5.71 eV apart. Extrapolating the mesh changes that by 0.00 eV, and extrapolating the basis by −0.56 eV. These steps are numerical, and only their sum is G₀W₀'s gap. The basis's effect was found on a coarse mesh, in the chemical cell with parallel spins, with cutoffs of up to 400 eV, and carried to these states by a fit on their orbitals. The gap's numerical error is about ±0.19 eV, mostly from the basis.", "With spin–orbit coupling and the spins along c, the gap is 5.14 eV. The shifts are those of like states in self-consistent r²SCAN+U, at the edges' k-points and others near them in energy. That run has a U of 4 eV, starts from the collinear filling of the d orbitals, and tries no other."]}, "run_times": {"this_property": ["Our DFT code, r²SCAN+U single point with band energies (22 atoms, 180 k-points, bands at 1 k-point, spin-polarised): 15 s on 16 vCPUs (AMD EPYC)."]}}